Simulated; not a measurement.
{"formula": "SrMgZnSn2", "space_group": "I-4m2", "property": "plasma frequency and Fermi velocity", "method": {"name": "r²SCAN", "program": "The DFT code and BoltzTraP2 26.3.1", "known_error": "In our tests on 28 metals, its plasma frequencies missed the measured ones by 13% in the median and were mostly too high, most of all in the magnets Fe and FeSn, at 1.7 and 2.6 times the measured."}, "notes": ["BoltzTraP2 interpolated the bands from 387 irreducible k-points. The sums over the Fermi surface are at 300 K, without spin–orbit coupling. The plasma frequency is Drude's, unscreened. All electrons are taken to have one mean free path λ, which isn't calculated. Correlations that make electrons heavier are left out."], "structure": {"cell": {"a": 4.683, "c": 12.017}, "sites": [["Sr", "2a", 0, 0, 0], ["Mg", "2c", 0, 0.5, 0.25], ["Zn", "2d", 0, 0.5, 0.75], ["Sn", "4e", 0, 0, 0.3806]], "relaxed_in": "r²SCAN", "starting_structure": "a calculated one from the Alexandria database"}, "values": {"plasma_frequency_eV": 2.65, "rms_fermi_velocity_1e5_m_per_s": 5.28, "resistivity_times_mean_free_path_1e-16_ohm_m2": 40.1, "lowest_plasma_frequency_eV": 2.51, "highest_plasma_frequency_eV": 2.71, "resistivity_times_mean_free_path_along_best_axis_1e-16_ohm_m2": 39.2, "resistivity_times_mean_free_path_along_worst_axis_1e-16_ohm_m2": 42.3}, "ground_state": {"method": "r²SCAN", "program": "dft", "energy_above_hull_meV_per_atom": 56, "magnetic_order": "none"}, "notes_on_the_results": {"notes": ["The plasma frequency is 2.71 eV in the ab plane and 2.51 along c, with a root mean square of 2.65. On their own k-mesh, these sums have 0.25 states per eV and atom at the Fermi level.", "The resistivity times λ is 39.2 × 10⁻¹⁶ Ω m² in the ab plane and 42.3 along c, with a harmonic mean of 40.1.", "The remaining notes are on the crystal's structure and ground state.", "The crystal lies 56 meV per atom above another structure of this formula, one from OQMD in space group P4/nmm."]}, "run_times": {"this_property": ["r²SCAN single point with band energies, 4 runs (5 atoms, 400 k-points): from 23 s (bands at 65 k-points) to 65 s (bands at 320 k-points) on 4 vCPUs (Intel Xeon), summing to 3.0 min.", "r²SCAN single point with band energies (5 atoms, 400 k-points, bands at 387 k-points): 19 s on 16 vCPUs (Intel Xeon).", "BoltzTraP2, band interpolation and Boltzmann transport, 3 runs (5 atoms, 5 bands): from 7 s (65 irreducible k-points) to 9 s (153 irreducible k-points) on 4 vCPUs (Intel Xeon), summing to 24 s.", "Together these used 19 vCPU-minutes."]}}